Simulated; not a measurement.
{"formula": "FeCo2Ir", "space_group": "Fm-3m", "property": "orbital make-up of the electronic states", "method": {"name": "r²SCAN, with Löwdin's projections of the states", "program": "our DFT code", "known_error": "In our tests on 61 crystals, our DFT code and VASP agreed within 0.05 eV on a centre and 1 point on a share nine times in ten, but another choice of orbitals often changes a share by 10 to 60% of itself, and typically moves a centre by 0.1 eV, or by 0.3 for an early metal's d and 0.7 for a metal's p."}, "notes": ["Our DFT code projects the states on free atoms' orbitals, made orthogonal by Löwdin's method, and our own script averages over energy, so counts and shares are approximate.", "A shell's centre is the mean energy of the middle 80% of its filled states, over all its element's atoms, and its marks are the means around their 10% and 90% points. Its count includes its share of the bonds, so a formally empty shell has one too.", "Energies are from the Fermi level, and states are counted down to −12 eV. A shell may have gaps between its marks, so its centre is a mean and needn't be a level. Weight in a distant band can pull a mark far out, and the centre too.", "Densities of states are of both spins, and are converged to about 5%, except beside narrow peaks and in dips. Those at the Fermi level are averaged over about 0.1 eV, so beside a steep edge they take in its tail.", "The rest of the states lies in shells that aren't named, such as most elements' outer s, or in no orbital, as between the atoms. Most metals' empty p shells aren't projected on, so their neighbours' counts and shares take in part of that weight.", "These states are calculated without spin–orbit coupling, which would split Ir 5d.", "The remaining notes are on the crystal's structure and ground state.", "r²SCAN puts the magnetic metals Cr, Fe and Co too low in energy beside many of their compounds, so one that has been made can seem unstable, most of all where that element is among its competing phases.", "The magnetic orders were compared without spin–orbit coupling, which is strong on Ir, and can change which is lowest.", "r²SCAN can give a metal moments that are too large, or that the real one lacks, and can choose the wrong order."], "values": {"filled_shells": {"Fe 3d": {"electrons_per_atom": 6.6, "centre_eV": -3.38, "lower_mark_eV": -5.5, "upper_mark_eV": -1.3}, "Co 3d": {"electrons_per_atom": 7.6, "centre_eV": -3.3, "lower_mark_eV": -5.5, "upper_mark_eV": -1.3}, "Ir 5d": {"electrons_per_atom": 8.1, "centre_eV": -3.7, "lower_mark_eV": -5.9, "upper_mark_eV": -1.1}}, "states_at_the_fermi_level_per_eV_per_atom": 0.82, "mean_states_per_eV_per_atom_in_ranges_from_the_fermi_level": {"−1.5 to 0 eV": 0.73, "−0.3 to 0 eV": 0.76, "0 to 0.3 eV": 0.77, "0 to 1.5 eV": 1.18}, "shares_at_the_fermi_level_percent": {"Co 3d": 36, "Fe 3d": 27, "Ir 5d": 26, "the rest": 11}, "states_at_the_fermi_level_per_eV_per_atom_of_its_element": {"Fe 3d": 0.89, "Co 3d": 0.59, "Ir 5d": 0.85}}, "structure": {"cell": {"a": 5.829}, "sites": [["Fe", "4a", 0, 0, 0], ["Co", "8c", 0.25, 0.25, 0.25], ["Ir", "4b", 0.5, 0.5, 0.5]], "relaxed_in": "r²SCAN", "starting_structure": "a calculated one from the Alexandria database"}, "ground_state": {"method": "r²SCAN", "program": "our DFT code", "energy_above_hull_meV_per_atom": 54, "magnetic_order": "ferromagnetic"}, "notes_on_the_results": {"notes": ["Within 1.5 eV of the Fermi level the density of states, per eV and atom and averaged over about 0.1 eV, is highest (2.06) at +1.30 eV. Within 1.5 eV of the Fermi level it is lowest (0.30) at −0.90 eV.", "The remaining notes are on the crystal's structure and ground state.", "The crystal's relaxation began in space group Pmmn with 8 atoms in the primitive cell, and ended within 0.03 Å of the higher symmetry of space group Fm-3m."]}, "run_times": {"this_property": ["Our DFT code, r²SCAN single point with density of states (8 atoms, 486 k-points, 2,816-point k-mesh for the density of states, spin-polarised): 78 s on 16 vCPUs (Intel Xeon)."]}}